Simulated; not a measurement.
{"material": "amorphous HfAl₂O₅", "defect": "Al in place of Hf", "method": "These results are calculated by density functional theory, in the hybrid HSE06 unless a key names another functional. The film is modelled by 6 periodic cells, with no surface, which were chosen from 8 for a low energy and a wide gap. First the learned potential PET-MAD-S 1.6 quenched them from the melt at about 70 K/ps, with springs to keep hot anions from pairing. r²SCAN then aged each by keeping whichever of over 100 local disturbances lowered it, and r²SCAN+rVV10 relaxed it to zero stress. Plain r²SCAN then relaxed its atoms once more. Each site is a random Hf atom of a cell. The film only relaxes about the defect, and isn't melted or annealed with it, so an impurity that was there during growth may be bonded otherwise. Our plane-wave PAW DFT code relaxed each charge at fixed volume and spin, first in r²SCAN (500 eV) from distorted starts and from the neighbouring charges' structures, and then in HSE06 (450 eV) from the best of those, at the k-point (¼, ¼, ¼), with Γ too for the band edges. Spin–orbit coupling and zero-point motion are left out. Charged cells have Kumagai and Oba's correction, and vertical levels that of Gake et al., both in our own code, with the film's dielectric constants from perturbation theory in r²SCAN, at Γ in one to three of its cells.", "known_error": "In our tests, mostly on vacancies, H and main-group guests in oxides and nitrides, a site's thermodynamic level in HSE06 moved by 0.05 eV in VASP at the same structures (root mean square), by 0.2 in a cell four times as large, and by 0.2 with 60% more starts, which moved a mean of six sites by 0.1. Most hardly moved, and a few by 1 eV or more. Those starts moved HSE06's vertical levels by 0.4 eV, and formation energies in both HSE06 and r²SCAN by 0.2, apart from two sites in Si₃N₄. Where we compared them, HSE06's gaps of such cells lay from about 1.5 eV under measured ones (SiO₂ and AlN) to about 1 over (Nb₂O₅), so whether a level near an edge is in a real film's gap isn't settled.", "check_against_measurements": "In HSE06, eleven vertical levels in amorphous oxides were 0.9 eV from measured absorption, photoemission and detrapping energies (root mean square), which misses our bar of 0.6, though an absorption also has the attraction that these leave out. The error in a change was 1.2 eV, against 2.1 for predicting none. HSE06's thermodynamic levels in two silicate glasses failed against redox potentials in melts: under 80% of pairs were in order, and changes were worse than predicting none. A melt compensates each charge and these cells don't, and the errors follow the defect's charge, by about 1 eV for each unit.", "definitions": "A level is the Fermi level at which two relaxed charges are equal in energy, whatever barrier lies between them. A vertical level keeps the atoms of its first charge, and has no attraction between electron and hole. Each method's edges are its own highest filled and lowest empty levels of the same cell with nothing added. They can be tail states, and they and the film's own traps can lie on the miscoordinated atoms that a fast quench leaves. U is the level at which a charge gains an electron less that at which it loses one. It is given only at sites where every carrier is on or beside the defect, and the spin on the Al changes in both steps with no bond between anions made or broken, so its mean needn't be the difference of the mean levels. A carrier counts as spread if under about half of it lies in a sphere of 15 atoms' volume. So small a cell can't hold a shallow, hydrogen-like state. A state with no unpaired electron is spin-restricted. Each method has its own state of each charge, which is the lowest that it found, except that one with a spread carrier has to be 0.7 eV lower to count, and one with a carrier trapped elsewhere 0.5 eV. Charges that weren't tried can be lower, as the film itself can trap further carriers. A bond is any contact within 0.45 Å of the covalent radii's sum that no third atom bridges at over 80°. Formation energies have the Fermi level at the method's own valence edge, and exchange atoms with fcc Al and hcp Hf. They leave out what the glass itself gained, where undoing the defect shows a gain. If the Al held all the change, its formal valence would be the charge plus 4. An atom's spin or share is that in its Voronoi cell.", "charges_tried": ["0", "−1"], "site": "3 of 6", "place_angstrom": [7.59, 8.49, 7.12], "bonds_of_the_Hf_that_was_there_in_r2scan": "O at 1.99, O at 2.04, O at 2.09, O at 2.12, O at 2.19, O at 2.29, O at 2.44, O at 2.72 Å", "the_host_cells_atoms_by_number_of_bonds_in_r2scan": {"Al": {"4": 9, "5": 15, "6": 4}, "Hf": {"6": 4, "7": 8, "8": 2}, "O": {"2": 1, "3": 47, "4": 22}}, "structure_before_relaxing_made_from_the_r2scan_host": {"lattice_angstrom": [[10.481, 0.263, -0.038], [0.264, 10.59, -0.136], [-0.039, -0.135, 10.837]], "positions_angstrom": {"Al1": [2.54, 3.18, 4.39], "Al2": [7.61, 3.88, 3.61], "Al3": [4.09, 4.8, 6.17], "Al4": [2.14, 8.14, 10.09], "Al5": [4.67, 5.15, 3.28], "Al6": [9.76, 1.92, 10.57], "Al7": [1.59, 0.49, 8.94], "Al8": [3.72, 10.26, 3.5], "Al9": [9.7, 6.68, 6.04], "Al10": [6.31, 9.16, 2.06], "Al11": [3.95, 3.42, 10.56], "Al12": [9.69, 4.06, 1.84], "Al13": [10.24, 7.91, 8.89], "Al14": [7.59, 6.3, 1.47], "Al15": [4.96, 1.39, 8.42], "Al16": [0.6, 8.87, 3.81], "Al17": [2.54, 2.82, 7.79], "Al18": [7.03, 5.8, 5.54], "Al19": [2.71, 5.88, 8.88], "Al20": [3.35, 7.82, 2.44], "Al21": [9.65, 8.5, 0.91], "Al22": [8.26, 8.24, 3.76], "Al23": [1.1, 8.61, 6.72], "Al24": [0.82, 0.79, 4.53], "Al25": [1.73, 5.48, 1.15], "Al26": [1.81, 6.0, 4.28], "Al27": [3.59, 10.35, 6.35], "Al28": [10.05, 3.88, 5.13], "Hf29": [4.67, 6.72, 10.85], "Hf30": [1.92, 1.95, 1.38], "Hf31": [9.55, 1.03, 7.12], "Hf32": [7.17, 3.52, 10.49], "Hf33": [4.58, 7.74, 7.24], "Hf34": [7.5, 0.05, 9.79], "Hf35": [8.48, 0.85, 2.29], "Hf36": [7.74, 6.49, 9.3], "Hf37": [5.11, 1.92, 2.23], "Hf38": [4.42, 10.18, 0.06], "Hf39": [10.28, 4.29, 8.42], "Hf40": [7.05, 3.12, 7.06], "Hf41": [6.4, 0.3, 5.38], "O42": [5.92, 7.19, 5.9], "O43": [7.96, 4.56, 1.71], "O44": [9.86, 8.2, 7.03], "O45": [2.31, 8.97, 3.36], "O46": [3.54, 5.99, 7.27], "O47": [9.78, 6.16, 9.02], "O48": [5.51, 3.45, 0.78], "O49": [1.46, 7.47, 8.39], "O50": [1.8, 4.37, 8.51], "O51": [10.19, 2.38, 1.48], "O52": [0.83, 7.2, 5.14], "O53": [5.82, 8.59, 0.39], "O54": [3.98, 3.45, 3.28], "O55": [5.61, 10.54, 9.31], "O56": [8.08, 6.46, 7.06], "O57": [5.83, 0.27, 1.38], "O58": [9.23, 0.88, 9.25], "O59": [10.29, 5.06, 6.48], "O60": [0.83, 10.07, 7.77], "O61": [8.57, 6.69, 4.64], "O62": [2.51, 3.87, 0.84], "O63": [0.13, 5.12, 1.5], "O64": [9.0, 2.91, 7.6], "O65": [8.76, 10.03, 0.68], "O66": [7.3, 4.57, 8.74], "O67": [1.02, 1.2, 10.51], "O68": [7.99, 1.82, 0.42], "O69": [9.35, 3.62, 10.21], "O70": [10.23, 0.31, 3.19], "O71": [5.78, 4.56, 6.37], "O72": [2.15, 6.3, 10.61], "O73": [7.14, 7.6, 2.54], "O74": [0.38, 8.28, 10.57], "O75": [5.58, 1.7, 6.75], "O76": [7.02, 2.29, 3.01], "O77": [7.91, 10.47, 7.52], "O78": [7.94, 1.5, 5.73], "O79": [4.77, 8.89, 3.0], "O80": [2.9, 8.75, 6.54], "O81": [3.98, 2.82, 8.86], "O82": [4.47, 6.33, 1.99], "O83": [0.94, 2.09, 8.15], "O84": [2.09, 6.49, 2.61], "O85": [7.81, 9.14, 5.25], "O86": [3.59, 5.64, 4.64], "O87": [0.47, 9.8, 5.34], "O88": [3.74, 1.65, 11.16], "O89": [6.23, 7.64, 8.49], "O90": [0.09, 1.95, 5.62], "O91": [8.02, 4.15, 5.43], "O92": [2.73, 9.84, 9.73], "O93": [4.16, 5.06, 9.86], "O94": [9.83, 8.37, 2.75], "O95": [8.5, 8.55, 9.11], "O96": [3.12, 0.86, 7.83], "O97": [5.28, 9.72, 6.41], "O98": [4.96, 0.77, 4.01], "O99": [6.61, 2.11, 9.07], "O100": [3.21, 0.46, 2.07], "O101": [6.57, 5.88, 0.04], "O102": [3.09, 3.32, 6.12], "O103": [1.64, 2.03, 3.42], "O104": [3.3, 8.44, 0.77], "O105": [1.22, 4.37, 4.44], "O106": [2.6, 0.41, 5.05], "O107": [7.59, 10.04, 3.11], "O108": [8.67, 7.14, 0.4], "O109": [3.78, 7.56, 9.22], "O110": [6.33, 5.11, 3.8], "O111": [9.38, 3.67, 3.52], "Al112": [7.59, 8.49, 7.12]}}, "gap_in_hse06_ev": 5.73, "gap_in_r2scan_ev": 4.53, "levels": [{"charges": "0/−1", "above_valence_edge_in_hse06_ev": 1.03, "below_conduction_edge_in_hse06_ev": 4.71, "above_valence_edge_in_r2scan_ev": 0.32, "notes_on_hse06": ["Here the spin changes on the atoms beside the Al, and hardly on the Al itself."]}], "vertical_levels": [{"from_charge": "0", "to_charge": "−1", "above_valence_edge_in_hse06_ev": 3.17, "below_conduction_edge_in_hse06_ev": 2.56}], "states_in_hse06": [{"charge": "0", "unpaired_electrons": 1, "carriers": "on or beside the defect", "lowest_of_the_charges_tried_at_fermi_levels": "below 1.03 eV", "formation_energy_in_r2scan_ev": 3.28, "bonds_of_the_added_Al": "O at 1.80, O at 1.82, O at 1.92, O at 1.95, O at 1.96, O at 2.01 Å", "atoms_with_most_spin": [{"atom": "O56", "spin": 0.49, "from_the_added_atom_angstrom": 1.9, "bonds": "Al at 1.95, Al at 2.04, Hf at 2.19, Al at 2.31 Å"}, {"atom": "O89", "spin": 0.47, "from_the_added_atom_angstrom": 2.0, "bonds": "Al at 2.01, Hf at 2.11, Hf at 2.14 Å"}], "other_minima": [{"uncorrected_energy_over_this_in_hse06_ev": -0.1, "unpaired_electrons": 1, "carriers": "some trapped elsewhere in the film"}], "unpaired_electrons_tried_in_either_method": [1], "starts": {"HSE06": 3, "r²SCAN": 9}, "largest_force_ev_per_angstrom": 0.014, "relaxed_positions_of_atoms_that_moved_over_0.15_angstrom": {"Al9": [9.81, 6.74, 5.9], "Hf33": [4.63, 7.79, 7.09], "Hf41": [6.4, 0.17, 5.46], "O42": [5.55, 6.89, 5.66], "O56": [7.84, 6.68, 7.09], "O85": [7.75, 8.97, 5.46], "O86": [3.49, 5.52, 4.56], "O89": [6.46, 7.84, 8.14], "O97": [5.13, 9.71, 6.28], "O109": [3.95, 7.58, 9.17], "Al112": [8.07, 8.61, 7.21]}}, {"charge": "−1", "unpaired_electrons": 0, "lowest_of_the_charges_tried_at_fermi_levels": "above 1.03 eV", "formation_energy_in_r2scan_ev": 3.59, "correction_included_in_hse06_ev": 0.43, "bonds_of_the_added_Al": "O at 1.83, O at 1.83, O at 1.95, O at 1.98, O at 1.98, O at 1.99 Å", "unpaired_electrons_tried_in_either_method": [0], "starts": {"HSE06": 1, "r²SCAN": 7}, "largest_force_ev_per_angstrom": 0.034, "relaxed_positions_of_atoms_that_moved_over_0.15_angstrom": {"Al3": [4.16, 4.94, 6.14], "Hf33": [4.69, 7.8, 7.17], "Hf36": [7.71, 6.58, 9.19], "Hf41": [6.41, 0.15, 5.47], "O42": [5.58, 6.86, 5.73], "O56": [8.03, 6.62, 6.99], "O85": [7.73, 8.93, 5.44], "O89": [6.41, 7.91, 8.24], "O97": [5.13, 9.71, 6.28], "Al112": [7.99, 8.55, 7.21]}}]}